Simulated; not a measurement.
{"formula": "Ba2Bi2O7", "space_group": "Imma", "property": "point defect", "of": {"defect": "K on Ba's site", "site": ["Ba", "4c", 0.25, 0.25, 0.25]}, "method": {"name": "r²SCAN supercell at one k-point, searched from several starting structures in PBEsol, relaxed in VASP, given its energies by single points in our DFT code, corrected for its size, and set against HSE06's band edges", "program": "VASP 6.6.1 for the supercells' structures, with our DFT code for their energies, our DFT code for the band edges and the permittivity, and pydefect 0.10.1 for the correction", "known_error": "Twenty-four acceptors' levels were 0.26 eV from measured ones on average, and mostly too deep; formation energies were 0.5 eV off for Schottky and Frenkel pairs, nearly all in halides, and a like calculation of neutral oxygen vacancies was 0.8 eV off. All those tests but the oxygen vacancies' had VASP's energies for the supercells, and not our DFT code's. The cells weren't relaxed again in our DFT code, which would usually change the energies only slightly."}, "notes": ["This K has no valence electron left to give once the defect's charge is −1, so at +1 the further holes are on the host's atoms. Only the nearest neighbours are listed, so longer bonds may be left out."], "caution": "Some of these results are doubtful; see the notes after them.", "structure": {"cell": {"a": 8.011, "b": 11.038, "c": 8.175}, "sites": [["Ba", "4a", 0, 0, 0], ["Ba", "4c", 0.25, 0.25, 0.25], ["Bi", "4b", 0, 0, 0.5], ["Bi", "4d", 0.25, 0.25, 0.75], ["O", "4e", 0, 0.25, 0.8512], ["O", "8h", 0, 0.0915, 0.2851], ["O", "16j", 0.204, 0.1192, 0.5673]], "relaxed_in": "r²SCAN", "starting_structure": "a guess, made by putting other elements into another crystal's structure, and relaxing or resizing it with learned potentials"}, "values": {"host_band_gap_eV": 1.43, "stable_charges": [1, -1], "further_charges_may_be_stable": true, "transition_levels": [{"charges": "+1/-1", "above_valence_band_eV": null, "below_conduction_band_eV": null}], "formation_energy_with_fermi_level_at_valence_band_top_eV": {"+1": null, "-1": 2.31}, "formation_energy_with_fermi_level_in_mid_gap_eV": null, "growth_for_these_energies": {"chemical_potentials_from_elements_at_0_K_eV": {"K": -3.15, "Ba": -6.47}, "in_equilibrium_with": ["solid BaBiO₃ from the Materials Project", "solid KBa₂Bi₃O₉ from the Materials Project"]}}, "ground_state": {"method": "r²SCAN", "program": "our DFT code", "energy_above_hull_meV_per_atom": 0, "magnetic_order": "none"}, "notes_on_the_results": {"notes": ["Charges from +3 to −1 were calculated, in a supercell of 88 atoms whose images lie 11.4 Å apart. There, at one mean-value k-point, away from Γ, VASP relaxed 16 defect structures with PBEsol, and then, with r²SCAN, the best at each charge that the defect held. A relaxation stops, often at its first step in the second functional, once it is predicted to gain under 4 meV more in the first or 8 meV in the second, and that gain is counted. One that runs out of steps may have up to 50 meV left. The size correction (after Kumagai and Oba) uses a static permittivity of 16.5 to 19.4 by axis. Of two sites it is on the one that is lowest at a charge of −1, by 0.09 eV in PBEsol. Its other charges were started only there, and on another site its levels may differ.", "Aligned by the mean electrostatic potential, HSE06's valence-band top lies 0.79 eV below r²SCAN's, and its conduction-band bottom 0.14 eV above r²SCAN's, whose gap is 0.50 eV with the supercell's settings. These values leave out spin–orbit coupling, which widens the ground state's gap by 0.03 eV. Unless it is said below, a deep level stays put while those edges move, so its depth changes by that edge's shift.", "The formation energies and levels are from single points in our DFT code with r²SCAN, at the same k-point, on the structures that VASP relaxed: the perfect cell's and the defect's at charges of +3, +2, +1, 0 and −1, and also as the trapped hole distorts it. The elements' energies are our DFT code's too, as the chemical potentials are. The structures, the spins, the orbitals that decide which states count and the relaxation that follows a capture are VASP's. So are r²SCAN's own gap and band edges above.", "At a charge of −1, it has 8 O at 2.72 to 3.13 Å, where Ba had 8 O at 2.67 to 2.99 Å. At a charge of +1, it has 7 O at 2.54 to 2.96 Å, where Ba had 8 O at 2.67 to 2.99 Å (of which 1 O is now 3.24 Å away), and lies 0.3 Å off the site, and one O atom has moved 0.8 Å off its site, and two O have formed a bond of 1.57 Å.", "By these energies the crystal can't form from O₂ at 1000 K and 1 bar (−1.10 eV for O), so the growth that needs the least of that gas is taken, whether or not it is the best.", "The following capture's numbers are only for information, and aren't settled, since one of its two states is never stable. At a charge of 0 the defect can capture an electron from the conduction-band bottom, which frees 0.89 eV. The atoms then move, by 3.2 amu^½ Å in mass-weighted distance, and give 0.76 eV to phonons, so the emission peaks at 0.13 eV. Of that relaxation, 0.23 eV is the correction for the cell's size, mostly for the ions' polarisation beyond it. The motion and its forces are only those within the cell. By the forces that set off that motion, the phonons' mean energy is 42 meV, and so the Huang–Rhys factor is 18. That makes the band 0.42 eV wide at half its height in the cold, and 0.51 eV at 300 K. The two states' parabolas cross 0.01 eV up, which is the classical barrier to capture without light. Any error in HSE06's gap passes into these energies. This capture is at the level (0/−1), 0.54 eV above the valence-band top and 0.89 eV below the conduction-band bottom. That isn't among the levels above, since the state at a charge of 0 misses being stable by 0.08 eV where it comes nearest. In that state the hole traps itself. 58% of its orbital is on one O, with 27% in all on two more O nearby. The first O's 2 bonds to Bi, of 2.10 to 2.16 Å, lengthen by between 0.04 and 0.07 Å, its bond to Ba, of 2.72 Å, lengthens by 0.09 Å, and its bond to K, of 3.10 Å, lengthens by 0.34 Å. The O moves 0.20 Å relative to those neighbours.", "With the Fermi level at the valence-band top, the formation energy is 1.76 eV at a charge of 0. By these runs that charge is never stable.", "With two or more holes, this defect may have a lower structure than the search found, since two O atoms can then bond, and not every pair was tried. So the values that this is likeliest to change aren't given, and the others are for the structures that were found.", "The remaining notes are on the crystal's structure and ground state.", "At its size, the gap in r²SCAN is typically 20 to 40% too narrow, by our tests, and can be under half the real one."]}, "run_times": {"this_property": ["Our DFT code, r²SCAN single point (22 atoms, 3×3×3 k-mesh): 15 s on 4 vCPUs (AMD EPYC).", "Our DFT code, HSE06 single point with band energies (22 atoms, 48 k-points, bands at 3 k-points): 19 min on 16 vCPUs (AMD EPYC).", "Our DFT code, r²SCAN single point with band energies (22 atoms, 4×4×4 k-mesh, bands at 4 k-points): 18 s on 4 vCPUs (AMD EPYC).", "Our DFT code, r²SCAN DFPT Γ-point phonons, permittivity and Born charges with their ground state (22 atoms, 4×4×4 k-mesh, further k-points of its own for the field's response): 2.5 min on 16 vCPUs (AMD EPYC).", "pydefect, finite-size charge corrections, 27 runs: 2 to 5 s each on 4 vCPUs, summing to 78 s.", "Our DFT code, r²SCAN single point, 7 runs (88 atoms, 1 k-point): from 48 s (charged cell) to 2.9 min (spin-polarised) on 4 vCPUs (Intel Xeon), summing to 11 min.", "Our DFT code, r²SCAN single point with band energies (22 atoms, 4×4×4 k-mesh, bands at 14 k-points): 59 s on 4 vCPUs (Intel Xeon).", "Its runs, timed or not, include those on the perfect crystal, and any on an element, but not those behind its hull of competing phases."]}}